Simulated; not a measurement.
{"formula": "Ba2ZnIrO6", "space_group": "Fm-3m", "property": "refractive index and optical absorption", "method": {"name": "r²SCAN by independent particles, moved to HSE06's gap, without excitons, local fields, phonons or spin–orbit coupling", "program": "dft", "known_error": "We have no test on magnets, and in our tests on 54 other crystals with direct gaps over 1.2 eV, it missed the refractive index measured below the gap by 3% on average."}, "notes": ["Spin–orbit coupling, which is left out, may change the gap and this spectrum.", "The onsets share the error of HSE06's gap. In our one test on a magnet of a 4d or 5d metal HSE06's gap was about 2 eV wider than the measured one, and in 44 magnetic insulators of 3d metals it missed by 0.7 eV on average.", "The remaining notes are on the crystal's structure and ground state.", "The magnetic orders were compared without spin–orbit coupling, which is strong on Ir, and can change which is lowest.", "r²SCAN can choose the wrong magnetic order, or give one to a crystal that really has none."], "caution": "Some of these results are doubtful; see the notes after them.", "values": {"refractive_index_at_long_wavelengths": 2.51, "electronic_permittivity": 6.32, "refractive_index_at_589_nm": 3.08, "abbe_number": null, "onset_of_direct_absorption_at_1_per_μm_eV": 2.19, "onset_above_band_gap_eV": 0.39, "onset_of_direct_absorption_at_10_per_μm_eV": 2.28, "direct_absorption_at_589_nm_per_μm": 0.88, "efficiency_of_an_ideal_solar_cell_0.5_μm_thick_by_direct_absorption_percent": 17.8}, "structure": {"cell": {"a": 8.096}, "sites": [["Ba", "8c", 0.25, 0.25, 0.25], ["Zn", "4a", 0, 0, 0], ["Ir", "4b", 0.5, 0.5, 0.5], ["O", "24e", 0.2602, 0, 0]], "relaxed_in": "r²SCAN", "starting_structure": "a calculated one from the Alexandria database"}, "ground_state": {"method": "r²SCAN", "program": "dft", "energy_above_hull_meV_per_atom": 0, "magnetic_order": "antiferromagnetic"}, "notes_on_the_results": {"notes": ["Every transition is moved up by 1.14 eV, which makes the least direct gap 1.91 eV, as in HSE06. The band gap in HSE06 is 1.80 eV, and without phonons nothing is absorbed between the two.", "The transition across r²SCAN's least direct gap is weak: its Kane energy 2|p|²/m is 0.02 eV, as a mean over polarisations. That is summed over the 2 transitions within about 0.03 eV of the lowest. No transition at that point up to 3.0 eV higher has a mean Kane energy of 1 eV.", "Some polarisation reaches 1 per μm at 2.04 eV, and at 2.19 eV all of them do, a spread of 0.15 eV. In between, the strongest absorption falls back to 0.94 per μm, at 2.17 eV.", "Up to 9 eV, the mean ε₂, smoothed, has peaks of 7.5 at 2.4 eV, 4.9 at 3.1 eV, 8.0 at 3.8 eV and 4.5 at 6.6 eV.", "Light of 589 nm lies above the direct gap, so the index there is the real part of a complex one, which we haven't tested and which can change fast with the wavelength. The mean index doesn't rise from 656 nm to 486, where it is 2.86 and 2.24, so it has no Abbe number.", "Sunlight (AM1.5G) offers 19.8 mA/cm² above the band gap of 1.80 eV, of which a film 500 nm thick on a mirror, with no reflection at its front, absorbs 13.0 by direct transitions. With only the radiative loss of a perfect absorber with that gap, a film's efficiency would be 17.8%. That is as uncertain as the absorption near the edge.", "The shift exceeds the gap that it corrects, so the strength of the absorption near the edge is uncertain. Where that absorption is strong, the index is uncertain too, even at long wavelengths. In a magnet one shift for all transitions is crude, and those within an ion's own shell, which colour many such crystals, are missing. Its magnetic order, with its orbitals, has less symmetry than the given structure, and so adds to any difference between polarisations. Domains, or warmth, would average that part out. If p, d or f levels of Ir form a band edge, spin–orbit coupling mixes them, which can brighten a weak or forbidden transition, though not one that parity forbids, and can shrink the spread between polarisations.", "The order of its spins splits polarisations that the given structure makes alike, so the spread of the onsets is unsure, and the birefringence may owe something to that order.", "The remaining notes are on the crystal's structure and ground state.", "Without a U, the gap in r²SCAN of a compound with moments on an open d shell can be several times too narrow."]}, "run_times": {"this_property": ["HSE06 single point with band energies (20 atoms, 32 k-points, bands at 3 k-points, spin-polarised): 44 s on 16 vCPUs (AMD EPYC).", "r²SCAN single point with independent-particle optics, 2 runs (20 atoms, 150 k-points, spin-polarised): 30 s (1 k-point for the optics, 56 empty bands) and 11 min (89 empty bands) on 16 vCPUs (AMD EPYC).", "Together these used 3.1 vCPU-hours."]}}